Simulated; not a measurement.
{"formula": "LaGe3", "space_group": "Cmcm", "property": "orbital make-up of the electronic states", "method": {"name": "r²SCAN, with Löwdin's projections of the states", "program": "our DFT code", "known_error": "In our tests on 61 crystals, our DFT code and VASP agreed within 0.05 eV on a centre and 1 point on a share nine times in ten, but another choice of orbitals often changes a share by 10 to 60% of itself, and typically moves a centre by 0.1 eV, or by 0.3 for an early metal's d and 0.7 for a metal's p."}, "notes": ["Our DFT code projects the states on free atoms' orbitals, made orthogonal by Löwdin's method, and our own script averages over energy, so counts and shares are approximate.", "A shell's centre is the mean energy of the middle 80% of its filled states, over all its element's atoms, and its marks are the means around their 10% and 90% points. Its count includes its share of the bonds, so a formally empty shell has one too.", "Energies are from the Fermi level, and states are counted down to −12 eV, or −17 for La 5d, Ge 4s and Ge 4p. A shell may have gaps between its marks, so its centre is a mean and needn't be a level. Weight in a distant band can pull a mark far out, and the centre too.", "Densities of states are of both spins, and are converged to about 5%, except beside narrow peaks and in dips. Those at the Fermi level are averaged over about 0.1 eV, so beside a steep edge they take in its tail.", "The rest of the states lies in shells that aren't named, such as most elements' outer s, or in no orbital, as between the atoms. Most metals' empty p shells aren't projected on, so their neighbours' counts and shares take in part of that weight.", "The d shell of La is wide enough to take in part of the neighbours' states, so its weight in the filled states and at the Fermi level can be too high.", "The f shell of La is empty in the free atom, so its count is mixed in from other states, and its weight in the filled states and at the Fermi level depends much on the projection."], "values": {"filled_shells": {"La 5d": {"electrons_per_atom": 2.2, "centre_eV": -2.43, "lower_mark_eV": -8.1, "upper_mark_eV": -0.5}, "La 4f": {"electrons_per_atom": 0.2, "centre_eV": -1.58, "lower_mark_eV": -5.5, "upper_mark_eV": -0.3}, "Ge 4s": {"electrons_per_atom": 1.4, "centre_eV": -8.09, "lower_mark_eV": -10.8, "upper_mark_eV": -4.1}, "Ge 4p": {"electrons_per_atom": 2.6, "centre_eV": -2.72, "lower_mark_eV": -8.2, "upper_mark_eV": -0.7}}, "states_at_the_fermi_level_per_eV_per_atom": 0.33, "mean_states_per_eV_per_atom_in_ranges_from_the_fermi_level": {"−1.5 to 0 eV": 0.58, "−0.3 to 0 eV": 0.34, "0 to 0.3 eV": 0.33, "0 to 1.5 eV": 0.37}, "shares_at_the_fermi_level_percent": {"Ge 4p": 58, "La 5d": 30, "Ge 4s": 5, "La 4f": 5, "the rest": 3}, "states_at_the_fermi_level_per_eV_per_atom_of_its_element": {"La 5d": 0.4, "La 4f": 0.059, "Ge 4s": 0.022, "Ge 4p": 0.25}}, "structure": {"cell": {"a": 4.122, "b": 22.647, "c": 3.983}, "sites": [["La", "4c", 0, 0.0872, 0.25], ["Ge", "4c", 0, 0.4669, 0.25], ["Ge", "4c", 0, 0.6942, 0.25], ["Ge", "4c", 0, 0.8031, 0.25]], "relaxed_in": "r²SCAN", "starting_structure": "a calculated one from the Alexandria database"}, "ground_state": {"method": "r²SCAN", "program": "our DFT code", "energy_above_hull_meV_per_atom": 79, "magnetic_order": "none"}, "notes_on_the_results": {"notes": ["Within 1.5 eV of the Fermi level the density of states, per eV and atom and averaged over about 0.1 eV, is highest (0.89) at −1.00 eV. It stays above half of that from −2.88 to −0.63 eV, which reaches beyond those 1.5 eV. Within 1.5 eV of the Fermi level it is lowest (0.22) at +0.55 eV."]}, "run_times": {"this_property": ["Our DFT code, r²SCAN single point with density of states (8 atoms, 9×9×9 k-mesh, 4,352-point k-mesh for the density of states): 66 s on 16 vCPUs (Intel Xeon)."]}}